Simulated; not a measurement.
{"formula": "Sr2GaTaO6", "space_group": "Fm-3m", "property": "infrared spectrum", "method": {"name": "r²SCAN, from the harmonic vibrations at Γ and the Born charges", "program": "dft", "known_error": "In our tests of r²SCAN on 200 measured infrared and Raman lines of 41 crystals, half of the frequencies were within 1.6% and nine in ten within 7%, soft ones worst, but no intensity was compared with a measurement."}, "notes": ["By symmetry, the optical modes are A1g + Eg + 2T2g, seen in Raman spectra alone; 4T1u, seen in infrared spectra alone; and T1g + T2u, seen in neither.", "Only a few kinds of bond are examined in naming a mode's motion, so it may also stretch others.", "The lines are at their harmonic, transverse frequencies, and a negative one is imaginary. Stability away from Γ wasn't calculated. Intensities are areas, averaged over directions and for a mole of the formula as it's written. A relative one has the largest as 100, and is null where symmetry forbids the line. Only the main shares of the kinetic energy are given.", "The values leave out spin–orbit coupling.", "The remaining notes are on the crystal's structure and ground state.", "A measured crystal that otherwise matches it is reported with a distortion to a lower symmetry, which the calculated one lacks.", "In a wide-gap oxide of Ti, V, Nb, Ta, Mo or W, the gap in r²SCAN is typically 0 to 15% below the measured edge of absorption, by our tests.", "With spin–orbit coupling a gap in r²SCAN is usually too narrow, so it needn't be nearer the real one than the gap without."], "caution": "Some of these results are doubtful; see the notes after them.", "structure": {"cell": {"a": 7.892}, "sites": [["Sr", "8c", 0.25, 0.25, 0.25], ["Ga", "4a", 0, 0, 0], ["Ta", "4b", 0.5, 0.5, 0.5], ["O", "24e", 0.2498, 0, 0]], "relaxed_in": "r²SCAN", "starting_structure": "a calculated one from the Open Quantum Materials Database"}, "values": {"infrared_active_lines": 4, "strongest_line_cm-1": null, "as_calculated_for_the_unstable_structure": {"strongest_line_cm-1": 247, "its_intensity_km_per_mol": 5612, "total_intensity_km_per_mol": 10340, "highest_polar_longitudinal_frequency_cm-1": 767, "lines": [{"frequency_cm-1": -95, "symmetry": "T1g", "relative_intensity": null, "raman_active": false, "kinetic_energy": "O 100%"}, {"frequency_cm-1": 123, "symmetry": "T1u", "relative_intensity": 25, "raman_active": false, "kinetic_energy": "Sr 64%, O 19%"}, {"frequency_cm-1": 128, "symmetry": "T2g", "relative_intensity": null, "raman_active": true, "kinetic_energy": "Sr 99%"}, {"frequency_cm-1": 247, "symmetry": "T1u", "relative_intensity": 100, "raman_active": false, "kinetic_energy": "O 60%, Ga 26%"}, {"frequency_cm-1": 250, "symmetry": "T2u", "relative_intensity": null, "raman_active": false, "kinetic_energy": "O 100%"}, {"frequency_cm-1": 284, "symmetry": "T1u", "relative_intensity": 1, "raman_active": false, "kinetic_energy": "Ga 58%, Ta 38%"}, {"frequency_cm-1": 434, "symmetry": "T2g", "relative_intensity": null, "raman_active": true, "kinetic_energy": "O 99%"}, {"frequency_cm-1": 585, "symmetry": "Eg", "relative_intensity": null, "raman_active": true, "kinetic_energy": "O 100%", "motion": "stretches Ta–O and Ga–O"}, {"frequency_cm-1": 631, "symmetry": "T1u", "relative_intensity": 58, "raman_active": false, "kinetic_energy": "O 98%", "motion": "stretches Ta–O and Ga–O"}, {"frequency_cm-1": 870, "symmetry": "A1g", "relative_intensity": null, "raman_active": true, "kinetic_energy": "O 100%", "motion": "stretches Ta–O and Ga–O"}]}}, "ground_state": {"method": "r²SCAN", "program": "dft", "energy_above_hull_meV_per_atom": 0, "magnetic_order": "none"}, "notes_on_the_results": {"notes": ["No line or strength counts as a value, since the structure is unstable.", "The Born charges, as means over directions and each element's atoms, are 2.55 for Sr, 4.13 for Ga, 6.35 for Ta and −2.60 for O. A line's dipole needn't follow from the mean Born charges, since their principal values run from −4.04 to −1.88 for O. A flat surface's strongest phonon polariton, at which the permittivity is −1, lies at 734 cm⁻¹, and most of its motion is that of lines of higher frequency than the one at 247 cm⁻¹.", "An imaginary frequency means that in r²SCAN the crystal would distort along that vibration. Moving the atoms along the vibration at 95i cm⁻¹ would lower the space group to I4/m, R-3 or C2/m, or further, depending on how its components are combined."]}, "run_times": {"this_property": ["r²SCAN DFPT Γ-point phonons, permittivity and Born charges with their ground state (10 atoms, 4×4×4 k-mesh, further k-points of its own for the field's response): 44 s on 4 vCPUs (Intel Xeon)."]}}